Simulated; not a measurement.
{"formula": "LuNbO4", "space_group": "P2/c", "property": "band gap", "method": {"name": "HSE06, without phonons or spin–orbit coupling, but for the values that name the coupling", "program": "dft"}, "notes": ["HSE06's band edges were sought on its k-mesh, at points where the ground state's bands lie at or near their edges, and where its own levels pointed to a narrower gap. So a place that symmetry doesn't fix is usually taken from those bands, and is only rough.", "Coordinates of k are in the reciprocal axes of the conventional cell."], "structure": {"cell": {"a": 5.051, "b": 5.358, "c": 5.246, "beta": 95.29}, "sites": [["Lu", "2e", 0, 0.2409, 0.25], ["Nb", "2f", 0.5, 0.7088, 0.25], ["O", "4g", 0.2503, 0.0744, 0.5891], ["O", "4g", 0.2605, 0.4403, 0.9799]], "relaxed_in": "r²SCAN", "starting_structure": "a calculated one from the Materials Project"}, "values": {"band_gap_eV": 4.97, "gap_type": "indirect", "valence_top_at": "Γ", "conduction_bottom_at": "near k = (0.37, 0.5, 0.29)", "least_direct_gap_eV": 5.22, "least_direct_gap_at": "Γ", "band_gap_with_spin_orbit_eV": 4.94}, "ground_state": {"method": "r²SCAN", "program": "dft", "energy_above_hull_meV_per_atom": 0, "band_gap_eV": 3.84, "magnetic_order": "none"}, "notes_on_the_results": {"notes": ["The gap with spin–orbit coupling is HSE06's, less the 0.03 eV that the coupling takes from the gap in r²SCAN on this structure."], "on_the_method": {"known_error": "In our tests on 35 oxides of early transition metals to which it gave over 4 eV, HSE06's gap was always wider than the measured one, mostly an edge of absorption, by 1.0 eV on average."}}, "run_times": {"this_property": ["HSE06 single point with band energies (12 atoms, 40 k-points, bands at 7 k-points): 15 s on 16 vCPUs (AMD EPYC).", "r²SCAN+SOC single point with band energies (12 atoms, 72 k-points, with a search for the band edges over many further k-points): 9 s on 16 vCPUs (AMD EPYC).", "Together these used 6.4 vCPU-minutes.", "Of these, the runs added for a study of the band edges with spin–orbit coupling (methods run: r²SCAN+SOC) used 2.4 vCPU-minutes.", "A calculation may also rest on runs that weren't added for it."]}}